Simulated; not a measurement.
{"formula": "SrHgSn", "space_group": "P6_3mc", "property": "band gap", "method": {"name": "HSE06, without phonons or spin–orbit coupling, but for the values that name the coupling", "program": "dft", "known_error": "In our tests HSE06 closed several narrow gaps, of up to 0.3 eV, and an optical one of 0.75 eV. A zero can also be false where the real crystal has a lower symmetry."}, "caution": "The crystal's structure or ground state is in some doubt; see the notes after the results.", "structure": {"cell": {"a": 4.932, "c": 8.345}, "sites": [["Sr", "2a", 0, 0, 0], ["Hg", "2b", "1/3", "2/3", 0.2046], ["Sn", "2b", "1/3", "2/3", 0.7825]], "relaxed_in": "r²SCAN", "starting_structure": "a calculated one from the Materials Project"}, "values": {"band_gap_eV": 0.0, "band_gap_with_spin_orbit_eV": 0.0}, "ground_state": {"method": "r²SCAN", "program": "dft", "energy_above_hull_meV_per_atom": 0, "band_gap_eV": 0.0, "band_gap_with_spin_orbit_eV": 0.0, "magnetic_order": "none"}, "notes_on_the_results": {"notes": ["The valence and conduction bands overlap, by at least 0.54 eV.", "When HSE06 is made self-consistent with spin–orbit coupling, any gap is still under 0.05 eV.", "The remaining notes are on the crystal's structure and ground state.", "Learned potentials relaxed some other structures of this formula and put them higher, and DFT didn't calculate them, so one may still be lower."]}, "run_times": {"this_property": ["HSE06 single point with band energies (6 atoms, 144 k-points, bands at 4 k-points): 66 s on 16 vCPUs (AMD EPYC).", "HSE06+SOC single point with band energies (6 atoms, 144 k-points, bands at 2 k-points): 3.6 min on 32 vCPUs (AMD EPYC).", "Together these used 2.2 vCPU-hours."]}}